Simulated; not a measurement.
{"formula": "KPrO2", "space_group": "R-3m", "property": "refractive index and optical absorption", "method": {"name": "r²SCAN by independent particles, moved to HSE06's gap, without excitons, local fields, phonons or spin–orbit coupling", "program": "our DFT code"}, "notes": ["The 4f electrons of Pr are held in the core, so every transition from or to them is missing, and the real crystal can absorb light below these onsets.", "Coordinates of k are in the reciprocal axes of the conventional cell.", "The remaining notes are on the crystal's structure and ground state.", "Pr is calculated as trivalent, with its 4f electrons held in the core, so their moment and levels are left out. Its PAW file is pslibrary's, regenerated with an added f projector that was set by agreement with VASP.", "The gap in r²SCAN is usually too narrow, but the 4f levels that are left out, above all Pr's and Tb's, can really lie inside a wide gap, and make the real one narrower still."], "caution": "The crystal's structure or ground state is in some doubt; see the notes after the results.", "structure": {"cell": {"a": 3.663, "c": 18.761}, "sites": [["K", "3a", 0, 0, 0], ["Pr", "3b", 0, 0, 0.5], ["O", "6c", 0, 0, 0.2316]], "relaxed_in": "r²SCAN", "starting_structure": "a measured one from the Crystallography Open Database"}, "values": {"refractive_index_at_long_wavelengths": 1.85, "electronic_permittivity": 3.41, "refractive_index_at_589_nm": 1.88, "refractive_index_at_589_nm_by_polarisation": {"across c": 1.91, "along c": 1.81}, "birefringence_at_long_wavelengths": 0.095, "birefringence_at_589_nm": 0.103, "abbe_number": 35, "onset_of_direct_absorption_at_1_per_μm_eV": 5.12, "onset_above_band_gap_eV": 0.05, "onset_of_direct_absorption_at_10_per_μm_eV": 5.36, "direct_absorption_at_589_nm_per_μm": 0, "efficiency_of_an_ideal_solar_cell_0.5_μm_thick_by_direct_absorption_percent": 0.0}, "ground_state": {"method": "r²SCAN", "program": "our DFT code", "energy_above_hull_meV_per_atom": 0, "magnetic_order_without_4f_moments": "none"}, "notes_on_the_results": {"notes": ["Every transition is moved up by 1.03 eV, which makes the least direct gap 5.11 eV, as in HSE06. The band gap in HSE06 is 5.07 eV, and without phonons nothing is absorbed between the two.", "The transition across r²SCAN's least direct gap, at the zone-boundary point k = (0, 0.5, 1), is weak: its Kane energy 2|p|²/m is 0.98 eV, as a mean over polarisations (1.5 across c and 0.00 along c). No transition at that point up to 3.0 eV higher has a mean Kane energy of 1 eV.", "Some polarisation reaches 1 per μm at 5.11 eV, and at 5.20 eV all of them do, a spread of 0.09 eV. By axis, it is first reached at 5.11 eV across c and 5.20 eV along c.", "Up to 12 eV, the mean ε₂, smoothed, has peaks of 2.8 at 6.5 eV, 4.3 at 7.8 eV and 4.5 at 10.0 eV.", "The onsets share the error of HSE06's gap. In our tests on crystals other than halides to which it gave 4 to 6 eV, HSE06 missed 14 measured band gaps by 0.4 eV on average, nearly always too narrow, and 28 edges of absorption by as much, either way.", "The remaining notes are on the crystal's structure and ground state.", "Learned potentials relaxed some other structures of this formula and put them higher, and DFT didn't calculate them, so one may still be lower."], "on_the_method": {"known_error": "We have no test with 4f electrons held in the core, and in our tests on 54 other crystals with direct gaps over 1.2 eV, it missed the refractive index measured below the gap by 3% on average."}}, "run_times": {"this_property": ["Our DFT code, HSE06 single point with band energies (4 atoms, 64 k-points, bands at 4 k-points): 17 s on 16 vCPUs (AMD EPYC).", "Our DFT code, r²SCAN single point with independent-particle optics, 2 runs (4 atoms, 256 k-points): 4 s (1 k-point for the optics, 14 empty bands) and 30 s (21 empty bands) on 4 vCPUs (AMD EPYC).", "Together these used 6.8 vCPU-minutes."]}}